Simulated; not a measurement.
{"material": "amorphous AlBO₃ on GaN", "family": "amorphous insulators on GaN and silicon carbide", "design": {"channel": "GaN", "host": "Al", "guest": "B", "share": 0.5, "nitrogen": 0}, "what": "one cell of amorphous AlBO₃", "formula": "Al26B26O78", "method": "Quenched from the melt with the learned potential PET-MAD, which also gave the vibrations, and relaxed with its cell in r²SCAN (our DFT code). The gap with vibrations is from one snapshot, so its difference from the gap at rest is noisy. A gap is at Γ. It passes over one filled level for every 20 anions, and up to as many empty ones that are spread over fewer than ten atoms. The optical permittivity is from r²SCAN in VASP.", "check_against_measurements": {"summary": "Barriers for holes were compared with 18 photoemission values from three groups, mostly of simple oxides on GaN. A change of insulator within one group's values was 0.63 eV off, against 1.03 eV for predicting no change, but among the metal oxides alone it was hardly better than predicting no change. Barriers for electrons failed the same check (1.6 eV off, no better than no change), and oxynitrides, the interface's own dipole and the other properties are unchecked.", "properties": {"barrier for holes": {"bar": "missed, with an error in a change of 0.63 eV, where 0.5 was allowed and predicting no change gives 1.03", "least_change_taken_as_resolved": "0.65 eV"}}, "failed": {"barrier for electrons": "an error in a change of 1.63 eV, against a bar of 0.50 and 1.60 for predicting no change"}}, "known_limit": "Against 12 measured cases on GaN and SiC, ten of this method's conduction edges were within about 0.8 eV, as often high as low. MgO's was about 3 eV too low, and that of an oxide of Al and Ti 1.5 eV too high. So a change in the barrier for electrons between insulators was no better than predicting none.", "caveats": ["By our own rule, a cell is partly crystallised if its cations' strongest Bragg peak is over half a perfect crystal's. Glassy ones have 0.15 to 0.4 of it, and some lie between.", "The hybrid's gaps of these glasses can miss those of real films by about 2 eV either way. Silica's is 9.9 eV against a measured 8.9 (Afanas'ev and Stesmans, 2000), and MgO's barriers on GaN are 2.3 eV for holes and 0.1 for electrons, against a measured 1.2 and 2.8 (Supardan and colleagues, 2019)."], "quench_ps": 14.4, "partly_crystallised": false, "density_g_cm3": 2.232, "optical_permittivity_zz": 2.28, "gap_ev": {"r2scan": 5.002, "hse06": 6.108, "dielectric_dependent_pbe0": 8.778, "dielectric_dependent_pbe0_with_vibrations": 8.214}, "cations": {"Al": {"anions_around": 4.346, "median_bond_angstrom": 1.794}, "B": {"anions_around": 3.0, "median_bond_angstrom": 1.365}}, "largest_force_left_ev_angstrom": 0.06, "structure_from_learned_potential": {"lattice_angstrom": [[11.855, 0.0, 0.0], [0.0, 11.855, 0.0], [0.0, 0.0, 11.855]], "sites_fractional": [["Al", 0.8606, 0.0817, 0.6903], ["B", 0.1323, 0.8592, 0.9553], ["B", 0.1178, 0.4211, 0.9781], ["O", 0.023, 0.6095, 0.3357], ["O", 0.468, 0.4548, 0.2635], ["B", 0.7795, 0.5872, 0.913], ["Al", 0.8959, 0.6697, 0.381], ["O", 0.8299, 0.5464, 0.3186], ["B", 0.4742, 0.6378, 0.5731], ["O", 0.1171, 0.1772, 0.3723], ["O", 0.7017, 0.3989, 0.2678], ["B", 0.1925, 0.1957, 0.2882], ["O", 0.7578, 0.7907, 0.5525], ["O", 0.6755, 0.9511, 0.4053], ["B", 0.4326, 0.5294, 0.741], ["O", 0.6353, 0.5788, 0.3388], ["Al", 0.8951, 0.0786, 0.2376], ["O", 0.2349, 0.3129, 0.7172], ["O", 0.819, 0.5075, 0.8449], ["O", 0.8605, 0.1244, 0.3751], ["O", 0.0021, 0.4143, 0.969], ["O", 0.9714, 0.0435, 0.985], ["B", 0.4928, 0.0348, 0.9164], ["Al", 0.2526, 0.6296, 0.9247], ["B", 0.7894, 0.2419, 0.08], ["O", 0.9927, 0.2391, 0.5697], ["O", 0.201, 0.6645, 0.5865], ["B", 0.2604, 0.422, 0.7327], ["O", 0.8641, 0.8437, 0.8851], ["B", 0.6306, 0.7962, 0.0904], ["O", 0.5867, 0.4956, 0.0506], ["O", 0.664, 0.8342, 0.7505], ["Al", 0.9681, 0.465, 0.3051], ["O", 0.0952, 0.4068, 0.3831], ["O", 0.8386, 0.2345, 0.6913], ["O", 0.1843, 0.7596, 0.9878], ["B", 0.212, 0.6161, 0.6917], ["O", 0.311, 0.3504, 0.151], ["O", 0.7013, 0.1846, 0.0243], ["O", 0.4311, 0.9023, 0.4154], ["O", 0.5997, 0.0485, 0.1991], ["O", 0.1322, 0.8534, 0.5839], ["Al", 0.7474, 0.0661, 0.452], ["B", 0.3327, 0.0421, 0.7892], ["O", 0.8791, 0.8015, 0.3259], ["O", 0.9211, 0.4156, 0.6421], ["B", 0.7244, 0.2844, 0.7179], ["Al", 0.4049, 0.3144, 0.2577], ["Al", 0.3767, 0.7731, 0.3879], ["B", 0.9381, 0.3928, 0.0602], ["Al", 0.0274, 0.2762, 0.4312], ["Al", 0.1587, 0.6615, 0.3169], ["B", 0.4926, 0.9757, 0.4797], ["O", 0.25, 0.9864, 0.7366], ["O", 0.8142, 0.2018, 0.1881], ["O", 0.4406, 0.6518, 0.4602], ["O", 0.1243, 0.9301, 0.046], ["O", 0.5286, 0.2741, 0.1699], ["O", 0.8047, 0.0397, 0.8294], ["O", 0.9227, 0.8095, 0.1289], ["Al", 0.9496, 0.9641, 0.8642], ["O", 0.1695, 0.3236, 0.0127], ["O", 0.6766, 0.645, 0.886], ["Al", 0.5657, 0.1481, 0.1051], ["Al", 0.781, 0.2691, 0.3253], ["O", 0.3244, 0.1889, 0.5891], ["O", 0.7467, 0.6214, 0.6642], ["O", 0.1895, 0.5021, 0.6922], ["Al", 0.3395, 0.2444, 0.4586], ["Al", 0.7177, 0.8966, 0.8714], ["O", 0.0211, 0.0396, 0.1792], ["Al", 0.4132, 0.7221, 0.1152], ["Al", 0.4872, 0.5801, 0.334], ["O", 0.6679, 0.1965, 0.4137], ["O", 0.6089, 0.0056, 0.8981], ["O", 0.1606, 0.222, 0.1814], ["O", 0.5442, 0.7095, 0.6213], ["O", 0.9883, 0.0093, 0.721], ["B", 0.8772, 0.8501, 0.2246], ["O", 0.9646, 0.4229, 0.1656], ["B", 0.184, 0.7654, 0.536], ["O", 0.3813, 0.6268, 0.0016], ["Al", 0.8071, 0.4873, 0.7024], ["Al", 0.6663, 0.8912, 0.604], ["O", 0.8158, 0.9543, 0.2177], ["B", 0.721, 0.5107, 0.3112], ["B", 0.549, 0.1859, 0.4179], ["O", 0.7656, 0.0251, 0.5945], ["O", 0.5066, 0.5897, 0.8065], ["Al", 0.8477, 0.768, 0.0136], ["O", 0.7012, 0.3855, 0.6789], ["O", 0.085, 0.8796, 0.8525], ["Al", 0.1223, 0.9307, 0.7077], ["Al", 0.5379, 0.5986, 0.9599], ["O", 0.477, 0.1148, 0.9937], ["Al", 0.5783, 0.4155, 0.1684], ["O", 0.3608, 0.4533, 0.7876], ["Al", 0.6276, 0.6835, 0.744], ["O", 0.1638, 0.73, 0.1892], ["O", 0.8392, 0.3292, 0.0328], ["O", 0.6591, 0.2173, 0.7802], ["O", 0.4135, 0.9849, 0.8516], ["B", 0.0374, 0.0083, 0.0716], ["O", 0.883, 0.6416, 0.5229], ["O", 0.3209, 0.8342, 0.1155], ["B", 0.2085, 0.445, 0.3887], ["O", 0.1711, 0.5162, 0.9511], ["O", 0.4295, 0.5447, 0.6261], ["O", 0.2402, 0.543, 0.3396], ["O", 0.4802, 0.2774, 0.401], ["O", 0.2239, 0.7647, 0.4189], ["B", 0.3003, 0.2194, 0.6958], ["O", 0.3389, 0.1571, 0.7848], ["O", 0.2864, 0.3793, 0.4387], ["O", 0.4196, 0.6952, 0.262], ["Al", 0.6678, 0.9394, 0.2612], ["O", 0.4941, 0.0898, 0.4439], ["O", 0.7098, 0.8396, 0.0162], ["Al", 0.6946, 0.1282, 0.8858], ["O", 0.5442, 0.7352, 0.044], ["B", 0.2179, 0.2998, 0.114], ["O", 0.5361, 0.9512, 0.5817], ["O", 0.3077, 0.1976, 0.3167], ["B", 0.7961, 0.6888, 0.5782], ["O", 0.248, 0.6729, 0.7832], ["O", 0.8353, 0.6254, 0.0053], ["B", 0.218, 0.787, 0.1102], ["B", 0.9248, 0.3051, 0.6321], ["O", 0.9016, 0.34, 0.3738], ["O", 0.6349, 0.8098, 0.2012]]}, "structure_after_r2scan": {"lattice_angstrom": [[11.862, 0.075, 0.173], [0.075, 11.879, 0.082], [0.173, 0.082, 11.782]], "sites_fractional": [["Al", 0.8598, 0.0811, 0.6891], ["B", 0.1325, 0.8628, 0.9558], ["B", 0.1235, 0.4244, 0.9757], ["O", 0.0233, 0.6054, 0.3268], ["O", 0.4676, 0.4624, 0.2688], ["B", 0.7804, 0.5859, 0.9137], ["Al", 0.8953, 0.6654, 0.3741], ["O", 0.8308, 0.5425, 0.3155], ["B", 0.4792, 0.6417, 0.576], ["O", 0.1191, 0.1721, 0.36], ["O", 0.7004, 0.3984, 0.2696], ["B", 0.1994, 0.1841, 0.2754], ["O", 0.7626, 0.7939, 0.5556], ["O", 0.6733, 0.9516, 0.4099], ["B", 0.4384, 0.5295, 0.745], ["O", 0.6374, 0.5815, 0.3363], ["Al", 0.8906, 0.0784, 0.2357], ["O", 0.2453, 0.3138, 0.7157], ["O", 0.8191, 0.5042, 0.8463], ["O", 0.8577, 0.123, 0.3747], ["O", 0.0094, 0.4058, 0.9624], ["O", 0.9664, 0.0433, 0.985], ["B", 0.4894, 0.0367, 0.9234], ["Al", 0.2549, 0.6337, 0.9289], ["B", 0.7872, 0.2413, 0.0782], ["O", 0.9945, 0.2369, 0.5634], ["O", 0.1969, 0.6643, 0.5927], ["B", 0.2695, 0.4211, 0.7368], ["O", 0.8613, 0.8445, 0.8809], ["B", 0.6281, 0.7975, 0.0949], ["O", 0.5892, 0.4959, 0.0534], ["O", 0.661, 0.8354, 0.7536], ["Al", 0.969, 0.4612, 0.2981], ["O", 0.0954, 0.4013, 0.3745], ["O", 0.8374, 0.2339, 0.6866], ["O", 0.1881, 0.7652, 0.9894], ["B", 0.2158, 0.6157, 0.6974], ["O", 0.3017, 0.3642, 0.1609], ["O", 0.6969, 0.1882, 0.0261], ["O", 0.4256, 0.9036, 0.4265], ["O", 0.5964, 0.0547, 0.2068], ["O", 0.1357, 0.8567, 0.5874], ["Al", 0.7455, 0.0646, 0.4548], ["B", 0.3345, 0.0401, 0.7922], ["O", 0.8744, 0.7977, 0.3203], ["O", 0.924, 0.4133, 0.6405], ["B", 0.7242, 0.2862, 0.7165], ["Al", 0.3941, 0.3282, 0.2688], ["Al", 0.3739, 0.7766, 0.3925], ["B", 0.9415, 0.386, 0.0537], ["Al", 0.0286, 0.27, 0.4218], ["Al", 0.1594, 0.6603, 0.3181], ["B", 0.487, 0.9763, 0.4882], ["O", 0.2496, 0.9854, 0.7459], ["O", 0.81, 0.2018, 0.1875], ["O", 0.4436, 0.6577, 0.4641], ["O", 0.1251, 0.9356, 0.0443], ["O", 0.5199, 0.2804, 0.1736], ["O", 0.8021, 0.0415, 0.8306], ["O", 0.9212, 0.8121, 0.1218], ["Al", 0.9461, 0.9649, 0.8648], ["O", 0.1853, 0.3305, 0.0048], ["O", 0.6779, 0.6452, 0.8879], ["Al", 0.5575, 0.1533, 0.1122], ["Al", 0.7798, 0.2682, 0.326], ["O", 0.3026, 0.1788, 0.5815], ["O", 0.7505, 0.6226, 0.6661], ["O", 0.196, 0.5019, 0.701], ["Al", 0.3372, 0.2194, 0.4476], ["Al", 0.715, 0.8985, 0.8721], ["O", 0.0189, 0.0428, 0.1781], ["Al", 0.4117, 0.7246, 0.1177], ["Al", 0.4898, 0.5868, 0.336], ["O", 0.6643, 0.1939, 0.4167], ["O", 0.6061, 0.0081, 0.9014], ["O", 0.1732, 0.2124, 0.1663], ["O", 0.5491, 0.712, 0.6224], ["O", 0.9885, 0.0114, 0.7208], ["B", 0.8741, 0.8501, 0.2195], ["O", 0.965, 0.4171, 0.1592], ["B", 0.1825, 0.7653, 0.5405], ["O", 0.3821, 0.6295, 0.0054], ["Al", 0.8097, 0.4867, 0.7028], ["Al", 0.6646, 0.891, 0.6056], ["O", 0.8124, 0.9552, 0.2159], ["B", 0.7214, 0.5096, 0.3094], ["B", 0.546, 0.185, 0.4203], ["O", 0.7641, 0.0243, 0.5974], ["O", 0.5098, 0.59, 0.8098], ["Al", 0.8464, 0.7674, 0.0101], ["O", 0.7032, 0.3888, 0.6775], ["O", 0.0816, 0.8787, 0.8546], ["Al", 0.1238, 0.9335, 0.7109], ["Al", 0.5396, 0.5991, 0.9634], ["O", 0.473, 0.1161, 0.0013], ["Al", 0.5762, 0.4162, 0.1728], ["O", 0.3679, 0.4512, 0.7913], ["Al", 0.6298, 0.6847, 0.7462], ["O", 0.1688, 0.7344, 0.192], ["O", 0.8425, 0.3245, 0.0275], ["O", 0.6575, 0.2208, 0.7813], ["O", 0.4108, 0.9854, 0.8615], ["B", 0.0356, 0.0115, 0.0699], ["O", 0.8843, 0.6403, 0.5179], ["O", 0.3231, 0.8402, 0.1128], ["B", 0.2083, 0.4366, 0.375], ["O", 0.1657, 0.5271, 0.9581], ["O", 0.4359, 0.5473, 0.6295], ["O", 0.2396, 0.5413, 0.3441], ["O", 0.4772, 0.2753, 0.4026], ["O", 0.2217, 0.7625, 0.4216], ["B", 0.2995, 0.2145, 0.6897], ["O", 0.348, 0.1535, 0.7752], ["O", 0.2901, 0.3598, 0.4036], ["O", 0.4173, 0.7004, 0.2658], ["Al", 0.664, 0.9429, 0.2648], ["O", 0.4858, 0.0913, 0.4497], ["O", 0.7078, 0.8397, 0.018], ["Al", 0.6904, 0.1305, 0.8881], ["O", 0.546, 0.7322, 0.0507], ["B", 0.2244, 0.3033, 0.11], ["O", 0.5339, 0.953, 0.5883], ["O", 0.3131, 0.1785, 0.3044], ["B", 0.7995, 0.6903, 0.5777], ["O", 0.2562, 0.6729, 0.7851], ["O", 0.8362, 0.6248, 0.004], ["B", 0.2211, 0.7927, 0.11], ["B", 0.926, 0.3032, 0.6273], ["O", 0.9019, 0.3361, 0.3693], ["O", 0.6284, 0.8157, 0.2056]]}, "run_times": ["r²SCAN and HSE06 on the channel's crystal in our DFT code (4 atoms): 11 s on 16 vCPUs (Intel Xeon).", "melt, quench and vibrations of the glass with PET-MAD, 6 runs (130 atoms): 977 to 2,703 s each on 4 vCPUs (AMD EPYC, Intel Xeon).", "r²SCAN relaxation of the glass in our DFT code, 6 runs (130 atoms): 220 to 573 s each on 16 vCPUs (AMD EPYC, Intel Xeon).", "levels of the glass in our DFT code, once with HSE06 and twice with dielectric-dependent PBE0, 6 runs (130 atoms): 246 to 554 s each on 16 vCPUs (AMD EPYC, Intel Xeon).", "melt and quench of the insulator on the channel with PET-MAD, 10 runs (312 atoms): 1,243 to 1,884 s each on 16 vCPUs (AMD EPYC).", "r²SCAN relaxation of the stack in our DFT code, 10 runs (402 atoms): 347 to 809 s each on 16 vCPUs (AMD EPYC, Intel Xeon)."]}